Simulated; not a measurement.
{"formula": "Ce4MgTi3O12", "space_group": "P-1", "property": "magnetic ground state among collinear orders", "method": {"name": "r²SCAN+U (U = 1 eV on Ce and 1.4 eV on Ti)", "program": "dft", "known_error": "On oxides and halides of Ce and uranium we have tested it on only two measured magnets, which are too few to give its error."}, "notes": ["The moments are spins alone, and a site's is that within a sphere whose radius is about 0.4 of its atom's shortest bond.", "A label such as Ce1 counts that element's sites, in the structure's order.", "The electrons with a U may settle in several states, and this is the lowest that a search found in this cell. The moment on Ce is the spin alone, without the orbital moment, which opposes the spin and is usually larger.", "In our tests on oxides, the gap in r²SCAN with a U missed measured ones by 0.5 eV on average, and was about as often too wide as too narrow."], "caution": "Some of these results are doubtful; see the notes after them.", "structure": {"cell": {"a": 5.558, "b": 5.625, "c": 7.857, "alpha": 89.32, "beta": 90.15, "gamma": 90.38}, "sites": [["Ce", "2i", 0.0117, 0.5494, 0.752], ["Ce", "2i", 0.4954, 0.043, 0.7517], ["Mg", "1a", 0, 0, 0], ["Ti", "1b", 0, 0, 0.5], ["Ti", "1e", 0.5, 0.5, 0], ["Ti", "1h", 0.5, 0.5, 0.5], ["O", "2i", 0.0858, 0.0188, 0.254], ["O", "2i", 0.2073, 0.3045, 0.544], ["O", "2i", 0.2179, 0.2996, 0.9555], ["O", "2i", 0.2987, 0.7996, 0.5454], ["O", "2i", 0.299, 0.7842, 0.9553], ["O", "2i", 0.4148, 0.5163, 0.2433]], "relaxed_in": "r²SCAN+U (U = 1 eV on Ce and 1.4 eV on Ti)", "starting_structure": "a guess, made by putting other elements into another crystal's structure, and relaxing or resizing it with learned potentials"}, "values": {"magnetic_order": "ferromagnetic", "kind_of_order_is_decided_in_this_method": false, "net_moment_μB_per_formula_unit": 6.0, "magnetisation_T": 0.28, "site_moments_μB": {"Ce1": 0.97, "Ce2": 0.95, "Ti1": 0.62, "Ti2": 0.06, "Ti3": 0.64}, "list_of_orders": [{"order": "spins opposed in none of the Ti1–Ti3 pairs at 3.94 Å, none at 3.97 Å, none of the Ce1–Ce2 pairs at 3.85 Å and all of the Ce2–Ce2 pairs at 3.93 Å", "energy_meV_per_magnetic_atom": -8.0}, {"order": "spins opposed in none of the Ti1–Ti3 pairs at 3.94 Å, all at 3.97 Å, none of the Ce1–Ce2 pairs at 3.85 Å and all of the Ce2–Ce2 pairs at 3.93 Å", "energy_meV_per_magnetic_atom": -3.7}, {"order": "spins opposed in none of the Ti1–Ti3 pairs at 3.94 Å, all at 3.97 Å, none of the Ce1–Ce2 pairs at 3.85 Å and none of the Ce2–Ce2 pairs at 3.93 Å", "energy_meV_per_magnetic_atom": -3.5}, {"order": "parallel spins", "energy_meV_per_magnetic_atom": 0}, {"order": "spins opposed in all of the Ti1–Ti3 pairs at 3.94 Å, all at 3.97 Å, none of the Ce1–Ce2 pairs at 3.85 Å and all of the Ce2–Ce2 pairs at 3.93 Å", "energy_meV_per_magnetic_atom": 4.8}]}, "ground_state": {"method": "r²SCAN+U", "program": "dft", "energy_above_hull_meV_per_atom": 0}, "notes_on_the_results": {"notes": ["By their coarse meshes of k-points, the list's energies can be several meV off.", "The magnetic order is undecided, since the lowest states are too close to rank with confidence. One of them has a net moment of 2.0 μB per formula unit, and the values are for another. The pairs of Ti spins that O bridges at over 140° are Ti–O–Ti at 3.94 Å (150°) and 3.97 Å (150°).", "This is the lowest state found from 44 collinear starts. The list's distances and energies, per magnetic atom, are from rougher runs with fewer k-points, on the structure relaxed from parallel spins. With the two compared states relaxed and with the full k-points, the best other state lies 0.3 meV per magnetic atom higher. The list leaves out further states, from −0.7 up. The atoms that count as magnetic here are all of the Ce and 2/3 of the Ti."]}}